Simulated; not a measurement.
{"formula": "NbVCl6", "space_group": "P-31m", "property": "refractive index and optical absorption", "method": {"name": "r²SCAN+U+rVV10 by independent particles, moved to HSE06's gap, without excitons, local fields, phonons or spin–orbit coupling", "program": "dft", "known_error": "We have no test on magnets, and in our tests on 54 other crystals with direct gaps over 1.2 eV, it missed the refractive index measured below the gap by 3% on average."}, "notes": ["HSE06 can hold up moments and open a false gap in a compound that is really a metal, as many with one d electron or a mixed valence are.", "The onsets share the error of HSE06's gap. In our tests on 44 magnetic insulators of 3d metals, HSE06 missed the measured gap, mostly an edge of absorption, by 0.7 eV on average, and was usually too wide.", "The remaining notes are on the crystal's structure and ground state.", "r²SCAN+U+rVV10 can choose the wrong magnetic order, or give one to a crystal that really has none."], "caution": "Some of these results are doubtful; see the notes after them.", "structure": {"cell": {"a": 6.197, "c": 5.885}, "sites": [["Nb", "1a", 0, 0, 0], ["V", "1b", 0, 0, 0.5], ["Cl", "6k", 0.315, 0, 0.2435]], "relaxed_in": "r²SCAN+U+rVV10 (U = 1 eV on V)", "starting_structure": "a calculated one, made by putting other elements into a structure from the Materials Project or the Crystallography Open Database and relaxing it with the learned potential PET-OMat"}, "values": {"refractive_index_at_long_wavelengths": 2.08, "electronic_permittivity": 4.32, "refractive_index_at_589_nm": 2.23, "refractive_index_at_589_nm_by_polarisation": {"across c": 2.0, "along c": 2.63}, "birefringence_at_long_wavelengths": 0.363, "birefringence_at_589_nm": 0.637, "abbe_number": null, "onset_of_direct_absorption_at_1_per_μm_eV": 2.36, "onset_above_band_gap_eV": 0.91, "onset_of_direct_absorption_at_10_per_μm_eV": 2.76, "direct_absorption_at_589_nm_per_μm": 0.22, "efficiency_of_an_ideal_solar_cell_0.5_μm_thick_by_direct_absorption_percent": 17.7}, "ground_state": {"method": "r²SCAN+U+rVV10", "program": "dft", "energy_above_hull_meV_per_atom": 41, "magnetic_order": "ferrimagnetic", "kind_of_order_is_decided_in_this_method": false}, "notes_on_the_results": {"notes": ["Every transition is moved up by 1.04 eV, which makes the least direct gap 1.45 eV, as in HSE06. That is also its band gap.", "The transition across r²SCAN+U+rVV10's least direct gap, at L, is forbidden or nearly so: its Kane energy 2|p|²/m is under 0.01 eV. The first transition at that point whose mean Kane energy is 1 eV or more lies 1.35 eV higher.", "Direct absorption that is under 1 per μm, but can still matter in a thick piece, begins at the least direct gap of 1.45 eV.", "Some polarisation reaches 1 per μm at 1.49 eV, but from 1.72 to 2.33 eV none does, and only at 2.37 eV do they all. By axis, it is first reached at 1.49 eV across c and 2.37 eV along c. In between, the strongest absorption falls back to 0.27 per μm, at 2.16 eV.", "Up to 8 eV, the mean ε₂, smoothed by 0.1 eV, has peaks of 3.4 at 2.9 eV and 5.1 at 4.7 eV.", "Light of 589 nm lies above the direct gap, so the index there is the real part of a complex one, which we haven't tested and which can change fast with the wavelength. The mean index rises by 0.1857 from 656 to 486 nm, for an Abbe number of 6.6, which doesn't count, since the crystal absorbs at or near those wavelengths.", "Sunlight (AM1.5G) offers 30.9 mA/cm² above the band gap of 1.45 eV, of which a film 500 nm thick on a mirror, with no reflection at its front, absorbs 16.9. With only the radiative loss of a perfect absorber with that gap, a film's efficiency would be 17.7%. That is as uncertain as the absorption near the edge.", "The shift exceeds the gap that it corrects, so the strength of the absorption near the edge is uncertain. Where that absorption is strong, the index is uncertain too, even at long wavelengths. In a magnet one shift for all transitions is crude, and those within an ion's own shell, which colour many such crystals, are missing. Local fields would lower the index and the absorption most for light polarised perpendicular to its chains.", "A weaker band lies below the main absorption, and the onset at 1 per μm may be either's.", "The remaining notes are on the crystal's structure and ground state.", "The magnetic order is undecided, since the lowest states are too close to rank with confidence.", "The crystal has moments on Nb, which has no U, and in our tests on such compounds the gap in r²SCAN+U+rVV10 was typically a third of HSE06's."]}, "run_times": {"this_property": ["HSE06 single point with band energies (8 atoms, 4×4×4 k-mesh, bands at 1 k-point, spin-polarised): 20 s on 16 vCPUs (AMD EPYC).", "r²SCAN+U+rVV10 single point with independent-particle optics (8 atoms, 252 k-points, 82 bands, k·p interpolation between the k-points, spin-polarised): 2.1 min on 4 vCPUs (Intel Xeon).", "r²SCAN+U+rVV10 single point with independent-particle optics (8 atoms, 252 k-points, 1 k-point for the optics, 21 empty bands, spin-polarised): 55 s on 4 vCPUs (Intel Xeon).", "Together these used 17 vCPU-minutes."]}}